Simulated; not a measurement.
{"formula": "YPd2Cu", "space_group": "I4/mmm", "property": "optical response and colour of a metal", "method": {"name": "r²SCAN", "program": "dft", "known_error": "In our tests on 21 metals, its reflectance near 633 nm missed the measured one by 4 percentage points in the median, but by 19 to 28 in copper, TiN and AuAl₂, and in an earlier test by 38 in VN."}, "notes": ["The spectrum is that of independent particles, without local fields or spin–orbit coupling. The free electrons' damping isn't calculated, but taken as 0.1 eV. The transitions between bands are smeared by 0.1 eV, and their lifetimes, which would smooth peaks and dips, are left out.", "A reflectance is a flat surface's at normal incidence, and the colour is that of its mirror reflection in daylight. They and ε are means over polarisations. The film is free-standing and has that mean ε, and the sunlight is AM1.5G. The sphere is far smaller than the wavelength, and a value for a range is a mean over photon energy. The dip is the lowest clear local minimum from 390 to 750 nm, and its place is only rough.", "r²SCAN puts the filled d bands of Cu too high, so any transitions from them begin too low, in a true metal by some tenths of an eV.", "The lowest plasmon is taken as the first energy at which ε₁ rises through zero with an ε₂ under 2, or under 5 if that zero is sharp. The strongest peak of energy loss can lie far higher. Over 8 eV ε₁ often grazes zero, so the plasmon can be many eV wide, and another zero could have counted. Its energy hasn't been tested against measurement."], "values": {"unscreened_plasma_energy_of_free_electrons_eV": 5.09, "least_unscreened_plasma_energy_over_polarisations_eV": 4.78, "polarisation_of_plasmon_and_onset": "along c", "lowest_plasmon_eV": 10.66, "interband_onset_eV": 0.41, "reflectance_percent": {"450 nm": 47, "550 nm": 48, "633 nm": 46, "650 nm": 46}, "permittivity_at_633_nm": {"ε1": 3.3, "ε2": 16}, "dip_in_reflectance": {"wavelength_nm": 610, "reflectance_percent": 46}, "interband_ε2": {"0.5 eV": 2.5, "0.75 eV": 12, "1 eV": 19, "1.25 eV": 23, "1.5 eV": 17, "2 eV": 16, "3 eV": 15, "5 eV": 7.3}, "colour_CIELAB": {"L*": 75, "a*": -2, "b*": -1, "C*": 2}, "sunlight_absorbed_by_an_opaque_piece_percent": 46, "daylight_through_a_10_nm_film_percent": 26, "width_of_hyperbolic_range_eV": 0.0, "absorption_of_a_small_sphere_in_water_um2_per_um3": {"400 to 700 nm": 14, "700 to 1350 nm": 6.7}, "mean_interband_ε2_from_800_to_2500_nm": 16}, "structure": {"cell": {"a": 4.175, "c": 7.756}, "sites": [["Y", "2a", 0, 0, 0], ["Pd", "4d", 0, 0.5, 0.25], ["Cu", "2b", 0, 0, 0.5]], "relaxed_in": "r²SCAN", "starting_structure": "a calculated one from the Alexandria database"}, "ground_state": {"method": "r²SCAN", "program": "dft", "energy_above_hull_meV_per_atom": 84, "magnetic_order": "none"}, "notes_on_the_results": {"notes": ["The free electrons' plasma energy is 5.09 eV (4.8 across c and 5.7 along c). The plasmon is given for light polarised along c, where the crystal conducts best. That polarisation's ε₁ first rises through zero at 1.76 eV, but with an ε₂ of 9.1 that is too damped to count as a plasmon. The lowest zero that is sharp, or has little loss, is the plasmon at 10.66 eV.", "Up to 8 eV, the mean ε₂ of the transitions between bands has local peaks of 23 at 1.2 eV and 8.4 at 5.8 eV. For light polarised along c, the ε₂ of the transitions between bands first reaches 1 at 0.41 eV. A clear window, in which it stays under 1 just above the plasmon, is looked for only where the plasmon lies under 5 eV.", "At 633 nm, by axis, ε is 3.2 + 20i across c and 3.6 + 9.5i along c. Depending on the polarisation, it reflects 51% across c and 36% along c, a contrast of 15 points.", "The absorption of a small sphere of it in water has no strong, clear peak between 0.5 and 5 eV, but rises to 61 μm² per μm³ by 5 eV. The sphere's plasmon needs ε₁ near −3.5 and a small ε₂.", "From 2.59 eV to 3.53 eV, ε₁ is negative for one polarisation and positive for another, and that is the widest of several such stretches. But to count as hyperbolic it has to be larger in size than ε₂ in both, and no such range is 0.05 eV wide. Within that stretch it comes nearest at 3.21 eV, where ε is −5.3 + 13i across c and 6.2 + 15i along c."]}, "run_times": {"this_property": ["r²SCAN single point with independent-particle optics (4 atoms, 864 k-points, 70 bands, k·p interpolation between the k-points): 20 s on 4 vCPUs (AMD EPYC)."]}}